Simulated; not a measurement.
{"formula": "Na2LaTcN4", "space_group": "Pmn2_1", "property": "orbital make-up of the electronic states", "method": {"name": "r²SCAN, with Löwdin's projections of the states", "program": "our DFT code", "known_error": "In our tests on 61 crystals, our DFT code and VASP agreed within 0.05 eV on a centre and 1 point on a share nine times in ten, but another choice of orbitals often changes a share by 10 to 60% of itself, and typically moves a centre by 0.1 eV, or by 0.3 for an early metal's d and 0.7 for a metal's p."}, "notes": ["Our DFT code projects the states on free atoms' orbitals, made orthogonal by Löwdin's method, and our own script averages over energy, so counts and shares are approximate.", "A shell's centre is the mean energy of the middle 80% of its filled states, over all its element's atoms, and its marks are the means around their 10% and 90% points. Its count includes its share of the bonds, so a formally empty shell has one too.", "What a shell has below the lowest energy that is counted, as in the 2s bands of N, O and F, is left out, so its count can be short.", "Energies are from the valence-band top, and states are counted down to −12 eV. A shell may have gaps between its marks, so its centre is a mean and needn't be a level. Weight in a distant band can pull a mark far out, and the centre too.", "The shares of the highest filled and the lowest empty state are means over any states that are degenerate with them. Those within 0.3 eV can differ, since a flatter band nearby can outweigh that state.", "The rest of the states lies in shells that aren't named, such as most elements' outer s, or in no orbital, as between the atoms. Most metals' empty p shells aren't projected on, so their neighbours' counts and shares take in part of that weight.", "The d shell of La is wide enough to take in part of the neighbours' states, so its weight in the filled states can be too high.", "The f shell of La is empty in the free atom, so its count is mixed in from other states, and its weight in the filled states depends much on the projection.", "r²SCAN puts the empty f levels of La too low, so their share of the lowest empty states can be too high.", "The remaining notes are on the crystal's structure and ground state.", "The gap in r²SCAN is typically 20 to 30% too narrow, by our tests."], "values": {"filled_shells": {"La 5d": {"electrons_per_atom": 1.4, "centre_eV": -2.19, "lower_mark_eV": -4.2, "upper_mark_eV": -0.6}, "La 4f": {"electrons_per_atom": 0.2, "centre_eV": -1.29, "lower_mark_eV": -3.6, "upper_mark_eV": -0.3}, "Tc 4d": {"electrons_per_atom": 4.5, "centre_eV": -4.04, "lower_mark_eV": -4.4, "upper_mark_eV": -3.7}, "N 2p": {"electrons_per_atom": 4.0, "centre_eV": -1.93, "lower_mark_eV": -4.2, "upper_mark_eV": -0.3}}, "shares_within_0.3_eV_of_the_valence_band_top_percent": {"N 2p": 92, "La 5d": 3, "La 4f": 1, "the rest": 4}, "shares_within_0.3_eV_of_the_conduction_band_bottom_percent": {"Tc 4d": 41, "N 2p": 29, "La 5d": 14, "La 4f": 4, "the rest": 11}, "shares_of_the_highest_filled_state_percent": {"N 2p": 92, "La 5d": 3, "La 4f": 1, "the rest": 4}, "shares_of_the_lowest_empty_state_percent": {"Tc 4d": 42, "N 2p": 28, "La 5d": 12, "La 4f": 4, "the rest": 14}}, "structure": {"cell": {"a": 7.12, "b": 6.783, "c": 5.556}, "sites": [["Na", "4b", 0.2404, 0.145, 0], ["La", "2a", 0, 0.3795, 0.4908], ["Tc", "2a", 0, 0.6846, 0.0265], ["N", "2a", 0, 0.4213, 0.965], ["N", "2a", 0, 0.6973, 0.3473], ["N", "4b", 0.2131, 0.8008, 0.9201]], "relaxed_in": "r²SCAN", "starting_structure": "a calculated one from the Alexandria database"}, "ground_state": {"method": "r²SCAN", "program": "our DFT code", "energy_above_hull_meV_per_atom": 8, "magnetic_order": "none"}, "run_times": {"this_property": ["Our DFT code, r²SCAN single point with density of states (16 atoms, 80 k-points, 640-point k-mesh for the density of states): 41 s on 16 vCPUs (Intel Xeon)."]}}